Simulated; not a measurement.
{"formula": "Be2(BO3)Cl", "space_group": "R-3c", "property": "orbital make-up of the electronic states", "method": {"name": "r²SCAN, with Löwdin's projections of the states", "program": "our DFT code", "known_error": "In our tests on 61 crystals, our DFT code and VASP agreed within 0.05 eV on a centre and 1 point on a share nine times in ten, but another choice of orbitals often changes a share by 10 to 60% of itself, and typically moves a centre by 0.1 eV, or by 0.3 for an early metal's d and 0.7 for a metal's p."}, "notes": ["Our DFT code projects the states on free atoms' orbitals, made orthogonal by Löwdin's method, and our own script averages over energy, so counts and shares are approximate.", "A shell's centre is the mean energy of the middle 80% of its filled states, over all its element's atoms, and its marks are the means around their 10% and 90% points. Its count includes its share of the bonds, so a formally empty shell has one too.", "What a shell has below the lowest energy that is counted, as in the 2s bands of N, O and F, is left out, so its count can be short.", "Energies are from the valence-band top, and states are counted down to −12 eV. A shell may have gaps between its marks, so its centre is a mean and needn't be a level. Weight in a distant band can pull a mark far out, and the centre too.", "The shares of the highest filled and the lowest empty state are means over any states that are degenerate with them. Those within 0.3 eV can differ, since a flatter band nearby can outweigh that state.", "The remaining notes are on the crystal's structure and ground state.", "The gap in r²SCAN is typically 20 to 30% too narrow, by our tests."], "caution": "Some of these results are doubtful; see the notes after them.", "structure": {"cell": {"a": 4.432, "c": 31.105}, "sites": [["Be", "12c", 0, 0, 0.0684], ["B", "6a", 0, 0, 0.25], ["O", "18e", 0.3092, 0, 0.25], ["Cl", "6b", 0, 0, 0]], "relaxed_in": "r²SCAN", "starting_structure": "a calculated one, made by putting other elements into a structure from the Materials Project or the Crystallography Open Database and relaxing it with the learned potential PET-OMat"}, "values": {"filled_shells": {"B 2p": {"electrons_per_atom": 1.0, "centre_eV": -5.32, "lower_mark_eV": -7.0, "upper_mark_eV": -2.8}, "O 2p": {"electrons_per_atom": 5.0, "centre_eV": -4.06, "lower_mark_eV": -7.3, "upper_mark_eV": -1.6}, "Cl 3p": {"electrons_per_atom": 5.4, "centre_eV": -0.88, "lower_mark_eV": -3.3, "upper_mark_eV": -0.2}}, "shares_within_0.3_eV_of_the_valence_band_top_percent": {"Cl 3p": 86, "O 2p": 12, "the rest": 2}, "shares_within_0.3_eV_of_the_conduction_band_bottom_percent": {"O 2p": 1, "B 2p": 1, "Cl 3p": 1, "the rest": 98}, "shares_of_the_highest_filled_state_percent": {"Cl 3p": 86, "O 2p": 13, "the rest": 1}, "shares_of_the_lowest_empty_state_percent": {"the rest": 100}}, "ground_state": {"method": "r²SCAN", "program": "our DFT code", "energy_above_hull_meV_per_atom": 0, "magnetic_order": "none"}, "notes_on_the_results": {"notes": ["The rest of the states lies in shells that aren't named, such as most elements' outer s, or in no orbital, as between the atoms. At the conduction-band bottom it is so large that the named shells are a poor description."]}, "run_times": {"this_property": ["Our DFT code, r²SCAN single point with density of states (14 atoms, 7×7×7 k-mesh, 15×15×15 k-mesh for the density of states): 19 s on 16 vCPUs (Intel Xeon)."]}}